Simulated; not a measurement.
{"material": "amorphous Ti₀.₆Zr₀.₄O₂ on monolayer MoTe₂", "family": "amorphous insulators on monolayer channels", "design": {"channel": "MoTe2", "host": "Ti", "guest": "Zr", "share": 0.4, "nitrogen": 0}, "what": "one periodic stack of amorphous Ti₀.₆Zr₀.₄O₂ and monolayer MoTe₂, with two interfaces", "formula": "Mo12Ti28Zr19H8O98Te24", "method": "A stack is periodic, with one perfect trigonal prismatic sheet of 12 formula units between the two faces of a film of the insulator. The film was melted and quenched alone by the learned potential PET-MAD, with every mass set to 25 u, and four hydrogens on each face, which extra anions balance (two H₂O in an oxide). Restraints kept it within 21 Å, the anions apart, and each hydrogen on an anion near its face. That potential, with D3's dispersion, laid the sheet on the film and set the stack's height. Then r²SCAN+rVV10 relaxed its atoms for up to about eight steps at Γ, and r²SCAN at one other k-point lined up the sheet and the film's middle by the potentials at their atoms. The insulator's edges are medians over 6 cells of the glass alone, which PET-MAD quenched and r²SCAN relaxed. They are from PBE0 with 1/ε∞ of exact exchange, in one snapshot of PET-MAD's zero-point and 300 K vibrations. The sheet is cut from the 2H crystal, as r²SCAN+rVV10 relaxes that. Its edges are the free sheet's in HSE06, each moved as spin–orbit coupling moves r²SCAN's. The code is our DFT code, but for the crystal, the spin–orbit shifts and the glass's ε∞, which are VASP's.", "check_against_measurements": {"summary": "This method failed its check, against 20 barriers for holes by photoemission on MoS₂ and WS₂ of one or more layers. A change of insulator was 1.31 eV off (root mean square), where 0.5 was allowed and predicting no change gives 1.28. The values were 1.0 eV off, and the worst, one each of TiO₂ and ZnO, 2.5 eV. Three changes of channel on silica were 0.95 eV off, against 0.57. Six conduction edges by internal photoemission were from 0.4 eV too low to 1.4 eV too high. These figures are from before hydrogen was tethered to the anions in the melt. The channel's gap, which the barrier for electrons subtracts, is unchecked, as are the density, the permittivity and the bonds.", "properties": {}}, "caveats": ["The barriers rest on the dipoles of the film's faces, which the potential and the assumed amount of hydrogen set, and the standard errors leave that out. The potential feels no long-range field, and nothing keeps a film unpolarised. So a stack's barriers are for the film's middle, between faces whose own can differ by 2 eV. An insulator that is grown on a sheet may meet it quite differently, and its screening of the sheet's gap isn't included.", "A stack has a gap if r²SCAN gives it over 0.3 eV at its one k-point. The others are averaged in, and the mean is unsound if they are the majority.", "By our own rule, a cell is partly crystallised if its cations' strongest Bragg peak is over half a perfect crystal's. Glassy ones have 0.15 to 0.4 of it, and some lie between.", "The hybrid's gaps of these glasses can miss those of real films by about 2 eV either way. Silica's is 9.9 eV against a measured 8.9 (Afanas'ev and Stesmans, 2000).", "The quick quench leaves defects in some films, such as molecules of water, or silicon with under four anions."], "this_stack": {"electron_barrier_ev": 0.059, "hole_barrier_ev": 3.534, "r2scan_gap_at_one_k_point_ev": 0.599}, "mean_of_all_stacks": {"electron_barrier_ev": 0.27, "hole_barrier_ev": 3.325, "percent_with_a_gap": 100.0}, "partly_crystallised": false, "strongest_bragg_peak_of_the_cations": 0.297, "closest_pair_across_without_hydrogen": {"atoms": "Te–O", "angstrom": 3.01}, "hydrogens_on_no_anion": 0, "oxygens_with_two_or_more_hydrogens": 0, "quench_ps": 14.4, "structure_from_learned_potential": {"lattice_angstrom": [[12.271, 0.0, 0.0], [-6.135, 10.627, 0.0], [0.0, 0.0, 23.646]], "sites_fractional": [["Mo", 0.1545, 0.6636, 0.0593], ["Te", 0.8196, 0.3282, 0.983], ["Te", 0.8192, 0.3279, 0.1333], ["Mo", 0.3219, 0.9966, 0.0614], ["Te", 0.9879, 0.6642, 0.9832], ["Te", 0.9872, 0.6629, 0.1346], ["Mo", 0.1544, 0.1649, 0.0611], ["Te", 0.822, 0.8303, 0.9821], ["Te", 0.82, 0.8287, 0.1351], ["Mo", 0.3209, 0.4953, 0.0591], ["Te", 0.9886, 0.1625, 0.9834], ["Te", 0.985, 0.1621, 0.1353], ["Mo", 0.4868, 0.829, 0.0594], ["Te", 0.1543, 0.4962, 0.9834], ["Te", 0.1539, 0.4958, 0.135], ["Mo", 0.4888, 0.3298, 0.0595], ["Te", 0.156, 1.0, 0.9861], ["Te", 0.153, 0.9962, 0.1366], ["Mo", 0.6561, 0.6625, 0.058], ["Te", 0.3208, 0.3285, 0.9836], ["Te", 0.3236, 0.3313, 0.1356], ["Mo", 0.821, 0.9957, 0.0592], ["Te", 0.487, 0.6617, 0.9834], ["Te", 0.4898, 0.6618, 0.1335], ["Mo", 0.6521, 0.1623, 0.0597], ["Te", 0.3207, 0.8311, 0.9835], ["Te", 0.3209, 0.8277, 0.1366], ["Mo", 0.8205, 0.4965, 0.0585], ["Te", 0.4862, 0.162, 0.9839], ["Te", 0.4879, 0.1638, 0.1369], ["Mo", 0.9869, 0.8301, 0.0596], ["Te", 0.6539, 0.4947, 0.9817], ["Te", 0.6557, 0.4971, 0.135], ["Mo", 0.9873, 0.3288, 0.0588], ["Te", 0.6541, 0.9978, 0.9848], ["Te", 0.6536, 0.9951, 0.1353], ["O", 0.0814, 0.3595, 0.5858], ["Ti", 0.6813, 0.7928, 0.6146], ["O", 0.8444, 0.5313, 0.824], ["Ti", 0.2309, 0.1633, 0.6461], ["O", 0.923, 0.4831, 0.3604], ["Zr", 0.2628, 0.915, 0.8246], ["Zr", 0.9611, 0.6158, 0.7515], ["O", 0.3432, 0.9724, 0.4911], ["O", 0.8761, 0.155, 0.599], ["O", 0.4073, 0.0829, 0.8401], ["O", 0.263, 0.201, 0.7979], ["Zr", 0.976, 0.8779, 0.5998], ["Zr", 0.3387, 0.9456, 0.5763], ["O", 0.9242, 0.4637, 0.2428], ["O", 0.0488, 0.058, 0.579], ["Ti", 0.8228, 0.585, 0.6401], ["Ti", 0.5619, 0.1742, 0.3333], ["O", 0.1569, 0.2944, 0.2448], ["O", 0.4106, 0.8209, 0.5829], ["O", 0.1576, 0.3982, 0.4136], ["O", 0.6678, 0.3267, 0.3008], ["O", 0.5421, 0.5363, 0.7363], ["O", 0.7838, 0.5095, 0.7123], ["O", 0.1771, 0.5151, 0.3041], ["Ti", 0.8745, 0.9433, 0.3447], ["O", 0.5493, 0.8193, 0.3691], ["O", 0.806, 0.8381, 0.5557], ["O", 0.8595, 0.6529, 0.4286], ["O", 0.4684, 0.9943, 0.4077], ["Ti", 0.17, 0.8851, 0.701], ["O", 0.4231, 0.4212, 0.5226], ["O", 0.8175, 0.6063, 0.302], ["O", 0.6342, 0.0186, 0.7243], ["Ti", 0.0734, 0.4517, 0.3661], ["O", 0.6137, 0.8521, 0.8787], ["O", 0.2404, 0.4934, 0.7478], ["O", 0.5588, 0.36, 0.8128], ["O", 0.5462, 0.0916, 0.5492], ["Zr", 0.5682, 0.4218, 0.4521], ["Ti", 0.5013, 0.11, 0.4743], ["Ti", 0.1139, 0.1635, 0.7698], ["Ti", 0.021, 0.1857, 0.5587], ["O", 0.8943, 0.1214, 0.4987], ["Ti", 0.5571, 0.5131, 0.5812], ["O", 0.8482, 0.329, 0.7866], ["Ti", 0.0809, 0.1813, 0.3024], ["O", 0.5539, 0.7485, 0.6763], ["O", 0.0916, 0.5628, 0.7949], ["Ti", 0.8616, 0.8593, 0.7429], ["O", 0.1153, 0.8811, 0.872], ["O", 0.2153, 0.9473, 0.3769], ["Ti", 0.7901, 0.6822, 0.3623], ["Ti", 0.2807, 0.6611, 0.7818], ["O", 0.3115, 0.7846, 0.8323], ["O", 0.68, 0.1501, 0.458], ["Ti", 0.8234, 0.4631, 0.2995], ["O", 0.421, 0.4824, 0.6306], ["Zr", 0.6386, 0.9939, 0.3999], ["O", 0.6436, 0.6326, 0.8458], ["O", 0.6085, 0.9173, 0.4922], ["O", 0.0021, 0.9921, 0.7729], ["O", 0.7215, 0.847, 0.7737], ["O", 0.8652, 0.4832, 0.6069], ["Ti", 0.0791, 0.9511, 0.4223], ["Zr", 0.4248, 0.2026, 0.7785], ["O", 0.25, 0.199, 0.321], ["O", 0.735, 0.777, 0.4359], ["O", 0.9515, 0.8477, 0.3643], ["O", 0.6961, 0.6327, 0.6259], ["O", 0.146, 0.2098, 0.6953], ["O", 0.2974, 0.9982, 0.7445], ["O", 0.6204, 0.5578, 0.3849], ["Ti", 0.3215, 0.1196, 0.3685], ["Ti", 0.8041, 0.7385, 0.4923], ["Ti", 0.9857, 0.6062, 0.4232], ["Ti", 0.193, 0.651, 0.6467], ["O", 0.7091, 0.3847, 0.4391], ["O", 0.3166, 0.7814, 0.3395], ["O", 0.9038, 0.6959, 0.5589], ["O", 0.8543, 0.7167, 0.767], ["O", 0.8224, 0.035, 0.3888], ["Ti", 0.3358, 0.6536, 0.3195], ["O", 0.9729, 0.7238, 0.6682], ["Ti", 0.4737, 0.7679, 0.5189], ["O", 0.3962, 0.5723, 0.3683], ["O", 0.2341, 0.2713, 0.5877], ["Zr", 0.0476, 0.3945, 0.7567], ["O", 0.9474, 0.0312, 0.2798], ["Zr", 0.5247, 0.2142, 0.6372], ["O", 0.2903, 0.535, 0.5241], ["O", 0.8124, 0.2855, 0.5387], ["Ti", 0.268, 0.4464, 0.5855], ["Ti", 0.5702, 0.6913, 0.3934], ["Zr", 0.3301, 0.4763, 0.4486], ["O", 0.138, 0.6064, 0.4009], ["O", 0.0462, 0.0772, 0.3832], ["O", 0.4888, 0.2088, 0.3976], ["O", 0.2343, 0.825, 0.6498], ["O", 0.7327, 0.7853, 0.3294], ["O", 0.4964, 0.6504, 0.4622], ["O", 0.9494, 0.5236, 0.4869], ["O", 0.4043, 0.1065, 0.3049], ["O", 0.0501, 0.2571, 0.7989], ["O", 0.5548, 0.6935, 0.5666], ["O", 0.5744, 0.2249, 0.7235], ["O", 0.4295, 0.6976, 0.2552], ["O", 0.0169, 0.2635, 0.3372], ["O", 0.9776, 0.8874, 0.4807], ["Zr", 0.4182, 0.576, 0.7042], ["Zr", 0.0019, 0.2009, 0.4279], ["O", 0.6661, 0.5678, 0.5092], ["O", 0.3775, 0.2208, 0.6857], ["O", 0.3537, 0.7543, 0.4707], ["O", 0.482, 0.2465, 0.4982], ["O", 0.1118, 0.7864, 0.7652], ["Zr", 0.9123, 0.3475, 0.6143], ["Zr", 0.5154, 0.8959, 0.6679], ["O", 0.1375, 0.2431, 0.4909], ["O", 0.6513, 0.0956, 0.3308], ["Ti", 0.8122, 0.3337, 0.4661], ["O", 0.3345, 0.1234, 0.5852], ["O", 0.7105, 0.2325, 0.6398], ["Zr", 0.7209, 0.0825, 0.544], ["O", 0.2731, 0.5595, 0.6393], ["O", 0.1283, 0.6373, 0.5759], ["O", 0.3363, 0.7368, 0.712], ["O", 0.5846, 0.3879, 0.6034], ["Zr", 0.7267, 0.2031, 0.7218], ["O", 0.23, 0.0987, 0.4465], ["O", 0.4385, 0.667, 0.7926], ["O", 0.924, 0.3167, 0.4222], ["Ti", 0.0511, 0.7036, 0.5351], ["O", 0.0548, 0.547, 0.6886], ["O", 0.1363, 0.8639, 0.5634], ["O", 0.8485, 0.8683, 0.664], ["O", 0.3792, 0.3475, 0.4266], ["O", 0.92, 0.2905, 0.6948], ["O", 0.1049, 0.7643, 0.4575], ["Zr", 0.2891, 0.8314, 0.4169], ["Zr", 0.6691, 0.5294, 0.7849], ["O", 0.4538, 0.021, 0.6474], ["Zr", 0.3042, 0.2227, 0.513], ["Ti", 0.6, 0.7435, 0.8225], ["O", 0.1238, 0.9848, 0.6629], ["O", 0.6578, 0.9394, 0.6088], ["H", 0.3088, 0.2466, 0.2913], ["H", 0.1754, 0.3791, 0.2548], ["H", 0.9616, 0.4112, 0.2421], ["H", 0.505, 0.7788, 0.2546], ["H", 0.0474, 0.8898, 0.8579], ["H", 0.8784, 0.576, 0.859], ["H", 0.6304, 0.9338, 0.8663], ["H", 0.8304, 0.3757, 0.8149]]}, "structure_after_r2scan": {"lattice_angstrom": [[12.271, 0.0, 0.0], [-6.135, 10.627, 0.0], [0.0, 0.0, 23.646]], "sites_fractional": [["Mo", 0.1348, 0.6956, 0.0488], ["Te", 0.8003, 0.3606, 0.9736], ["Te", 0.7974, 0.3582, 0.125], ["Mo", 0.3018, 0.0303, 0.0503], ["Te", 0.9664, 0.6942, 0.9738], ["Te", 0.9693, 0.6952, 0.1259], ["Mo", 0.1352, 0.199, 0.052], ["Te", 0.8049, 0.8629, 0.973], ["Te", 0.8013, 0.8614, 0.1258], ["Mo", 0.3014, 0.527, 0.0496], ["Te", 0.9694, 0.1956, 0.9739], ["Te", 0.9653, 0.1945, 0.1269], ["Mo", 0.4677, 0.8619, 0.0475], ["Te", 0.1341, 0.5269, 0.9735], ["Te", 0.1352, 0.5284, 0.1249], ["Mo", 0.4683, 0.3615, 0.0503], ["Te", 0.135, 0.0344, 0.9761], ["Te", 0.1349, 0.0297, 0.1271], ["Mo", 0.6374, 0.6957, 0.0483], ["Te", 0.3014, 0.3608, 0.9738], ["Te", 0.3048, 0.3648, 0.1268], ["Mo", 0.8021, 0.028, 0.0493], ["Te", 0.4663, 0.6913, 0.9732], ["Te", 0.4706, 0.6968, 0.1229], ["Mo", 0.6319, 0.1947, 0.0495], ["Te", 0.3008, 0.8649, 0.9731], ["Te", 0.3023, 0.8615, 0.1249], ["Mo", 0.8019, 0.5275, 0.0502], ["Te", 0.4668, 0.1961, 0.9732], ["Te", 0.4677, 0.1953, 0.1268], ["Mo", 0.9687, 0.8622, 0.0502], ["Te", 0.6351, 0.5258, 0.9739], ["Te", 0.6361, 0.5297, 0.1259], ["Mo", 0.9662, 0.3602, 0.0498], ["Te", 0.636, 0.0317, 0.9737], ["Te", 0.6332, 0.0267, 0.1247], ["O", 0.089, 0.3518, 0.5889], ["Ti", 0.6862, 0.787, 0.6181], ["O", 0.8503, 0.5267, 0.8294], ["Ti", 0.2364, 0.1504, 0.6482], ["O", 0.9327, 0.4783, 0.3582], ["Zr", 0.2696, 0.9082, 0.8284], ["Zr", 0.9646, 0.6002, 0.7578], ["O", 0.343, 0.9612, 0.4966], ["O", 0.8839, 0.1484, 0.6039], ["O", 0.4229, 0.0738, 0.8376], ["O", 0.2733, 0.1943, 0.7994], ["Zr", 0.9804, 0.8661, 0.5992], ["Zr", 0.3338, 0.933, 0.5812], ["O", 0.9397, 0.4785, 0.2384], ["O", 0.045, 0.0433, 0.5793], ["Ti", 0.8244, 0.5749, 0.6459], ["Ti", 0.5782, 0.1895, 0.3321], ["O", 0.1616, 0.2767, 0.2468], ["O", 0.4123, 0.8133, 0.5864], ["O", 0.162, 0.3952, 0.4189], ["O", 0.6813, 0.337, 0.2961], ["O", 0.5517, 0.5315, 0.7391], ["O", 0.7872, 0.4998, 0.7174], ["O", 0.1782, 0.5078, 0.3058], ["Ti", 0.8746, 0.939, 0.349], ["O", 0.5636, 0.8243, 0.3754], ["O", 0.8059, 0.8225, 0.5571], ["O", 0.8637, 0.6442, 0.4298], ["O", 0.4692, 0.9867, 0.4151], ["Ti", 0.165, 0.8687, 0.7052], ["O", 0.4062, 0.417, 0.5328], ["O", 0.8328, 0.6115, 0.3038], ["O", 0.6308, 0.0052, 0.7276], ["Ti", 0.0779, 0.4426, 0.3672], ["O", 0.6209, 0.8633, 0.8734], ["O", 0.246, 0.4813, 0.7512], ["O", 0.5649, 0.3525, 0.8139], ["O", 0.546, 0.0891, 0.5559], ["Zr", 0.5796, 0.4151, 0.4467], ["Ti", 0.5001, 0.1018, 0.4805], ["Ti", 0.1221, 0.1517, 0.7726], ["Ti", 0.0265, 0.1777, 0.5626], ["O", 0.8979, 0.1213, 0.5028], ["Ti", 0.5577, 0.5008, 0.5845], ["O", 0.8536, 0.3238, 0.7876], ["Ti", 0.0858, 0.172, 0.3059], ["O", 0.5588, 0.7394, 0.6788], ["O", 0.097, 0.55, 0.7982], ["Ti", 0.8683, 0.8489, 0.7432], ["O", 0.1245, 0.8929, 0.8704], ["O", 0.2145, 0.9298, 0.38], ["Ti", 0.7963, 0.6793, 0.3634], ["Ti", 0.2857, 0.6511, 0.7859], ["O", 0.3156, 0.7741, 0.8344], ["O", 0.6802, 0.1455, 0.4666], ["Ti", 0.8408, 0.47, 0.2956], ["O", 0.4262, 0.4696, 0.6363], ["Zr", 0.6439, 0.9962, 0.4074], ["O", 0.653, 0.6373, 0.8473], ["O", 0.614, 0.917, 0.4984], ["O", 0.0143, 0.9783, 0.772], ["O", 0.7307, 0.8435, 0.7715], ["O", 0.866, 0.4724, 0.6128], ["Ti", 0.0838, 0.9475, 0.4249], ["Zr", 0.4344, 0.1946, 0.7791], ["O", 0.2528, 0.1777, 0.3216], ["O", 0.7407, 0.7687, 0.4386], ["O", 0.9544, 0.8453, 0.3684], ["O", 0.6968, 0.619, 0.628], ["O", 0.1523, 0.197, 0.6984], ["O", 0.2915, 0.986, 0.7476], ["O", 0.6263, 0.5531, 0.3843], ["Ti", 0.3276, 0.0982, 0.3664], ["Ti", 0.805, 0.7243, 0.4944], ["Ti", 0.9883, 0.5957, 0.4242], ["Ti", 0.1966, 0.6367, 0.6502], ["O", 0.7192, 0.3773, 0.4344], ["O", 0.3268, 0.7745, 0.3436], ["O", 0.9035, 0.6813, 0.5599], ["O", 0.8599, 0.7079, 0.7691], ["O", 0.8259, 0.0318, 0.3939], ["Ti", 0.339, 0.6448, 0.3204], ["O", 0.9754, 0.7133, 0.6715], ["Ti", 0.4827, 0.7639, 0.5235], ["O", 0.4016, 0.5724, 0.3723], ["O", 0.2308, 0.2554, 0.5908], ["Zr", 0.0533, 0.382, 0.7601], ["O", 0.9466, 0.0259, 0.2848], ["Zr", 0.5305, 0.2006, 0.6368], ["O", 0.2889, 0.5323, 0.5284], ["O", 0.8234, 0.2841, 0.5432], ["Ti", 0.2787, 0.4374, 0.5872], ["Ti", 0.576, 0.6901, 0.3947], ["Zr", 0.3365, 0.4808, 0.4544], ["O", 0.1423, 0.5994, 0.4034], ["O", 0.0494, 0.0723, 0.3875], ["O", 0.4941, 0.2092, 0.3954], ["O", 0.2317, 0.8086, 0.6544], ["O", 0.7347, 0.78, 0.3326], ["O", 0.5056, 0.65, 0.4654], ["O", 0.9495, 0.5128, 0.489], ["O", 0.4169, 0.093, 0.3056], ["O", 0.055, 0.2429, 0.8008], ["O", 0.5564, 0.6843, 0.5703], ["O", 0.5831, 0.217, 0.723], ["O", 0.4369, 0.6778, 0.2593], ["O", 0.0272, 0.2598, 0.3415], ["O", 0.9846, 0.8787, 0.4838], ["Zr", 0.4232, 0.5666, 0.7085], ["Zr", 0.0067, 0.1966, 0.4317], ["O", 0.6617, 0.5514, 0.5086], ["O", 0.3841, 0.2086, 0.6863], ["O", 0.361, 0.746, 0.4742], ["O", 0.4884, 0.2451, 0.4988], ["O", 0.1143, 0.77, 0.7699], ["Zr", 0.9243, 0.344, 0.6186], ["Zr", 0.5132, 0.8826, 0.6714], ["O", 0.1403, 0.2309, 0.4932], ["O", 0.6653, 0.1125, 0.3427], ["Ti", 0.8167, 0.3264, 0.4695], ["O", 0.3358, 0.1128, 0.5856], ["O", 0.7149, 0.2121, 0.6404], ["Zr", 0.7269, 0.0833, 0.5516], ["O", 0.2836, 0.5526, 0.6419], ["O", 0.1239, 0.6158, 0.5807], ["O", 0.3404, 0.7261, 0.7153], ["O", 0.5837, 0.3739, 0.6038], ["Zr", 0.7308, 0.1894, 0.724], ["O", 0.2415, 0.0951, 0.4461], ["O", 0.4463, 0.6609, 0.7936], ["O", 0.9256, 0.3105, 0.425], ["Ti", 0.0477, 0.6814, 0.5381], ["O", 0.0574, 0.5293, 0.6912], ["O", 0.1354, 0.8444, 0.5665], ["O", 0.8512, 0.8548, 0.6641], ["O", 0.3892, 0.3531, 0.4351], ["O", 0.924, 0.279, 0.6981], ["O", 0.1068, 0.7474, 0.4623], ["Zr", 0.2911, 0.8173, 0.4213], ["Zr", 0.6751, 0.5258, 0.79], ["O", 0.4495, 0.0072, 0.6523], ["Zr", 0.3076, 0.2192, 0.5133], ["Ti", 0.609, 0.7466, 0.8226], ["O", 0.1286, 0.9718, 0.6621], ["O", 0.6621, 0.9305, 0.6127], ["H", 0.3051, 0.2199, 0.2891], ["H", 0.1809, 0.3635, 0.2495], ["H", 0.0023, 0.4547, 0.2311], ["H", 0.4939, 0.7568, 0.2415], ["H", 0.0547, 0.8936, 0.8518], ["H", 0.88, 0.5703, 0.8653], ["H", 0.6095, 0.9326, 0.862], ["H", 0.8321, 0.3563, 0.8206]]}, "definitions": "The barrier for holes is the channel's valence edge less the insulator's, and that for electrons is the insulator's conduction edge less the channel's. By our own rule, the glass's valence edge passes over one filled level for every 20 anions, which in oxides usually puts it 0.2 to 0.7 eV under the highest, and with nitrogen can put it further. Its conduction edge passes over up to as many empty levels that are spread over fewer than ten atoms.", "run_times": ["r²SCAN and HSE06 on the channel in our DFT code, 2 runs (3 to 12 atoms): 17 to 235 s each on 16 vCPUs (AMD EPYC, Intel Xeon).", "melt, quench and vibrations of the glass with PET-MAD, 6 runs (105 atoms): 2,243 to 2,755 s each on 4 vCPUs (AMD EPYC).", "r²SCAN relaxation of the glass in our DFT code, 6 runs (105 atoms): 144 to 437 s each on 16 vCPUs (AMD EPYC, Intel Xeon).", "levels of the glass in our DFT code, once with HSE06 and twice with dielectric-dependent PBE0, 6 runs (105 atoms): 324 to 544 s each on 16 vCPUs (AMD EPYC, Intel Xeon).", "melt and quench of the film with PET-MAD, 16 runs (153 atoms): 1,922 to 3,632 s each on 4 vCPUs (AMD EPYC, Intel Xeon).", "relaxation of the sheet on the film with PET-MAD and D3, 16 runs (189 atoms): 472 to 1,123 s each on 4 vCPUs (AMD EPYC).", "r²SCAN+rVV10 relaxation of the stack in our DFT code, 16 runs (189 atoms): 152 to 613 s each on 16 vCPUs (AMD EPYC, Intel Xeon)."]}